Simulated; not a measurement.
{"formula": "Tl2CdVF6", "space_group": "Fm-3m", "property": "effective masses", "method": {"name": "r²SCAN+U without spin–orbit coupling or phonons, as the bare bands' conductivity masses, averaged over each edge's carriers at 300 K", "program": "The DFT code and BoltzTraP2 26.3.1"}, "notes": ["The distance to the next band is the least at one k-point, among the states within 0.1 eV of the edge.", "A density-of-states mass is that of one band with both spins which would hold as many carriers.", "Spin–orbit coupling on its heavy atoms can change the masses markedly.", "The moments are held in their order, which a real crystal may have lost at 300 K. Another order, even of nearly the same energy, can halve or double a heavy mass.", "Values are capped at 50 mₑ. A heavier mass is only rough, and the interpolation's noise can make it far too light.", "These masses can depend strongly on the U, and with the same U two codes differed by a quarter in one of our tests. Real carriers in such a crystal may hop as small polarons, which are left out.", "The remaining notes are on the crystal's structure and ground state.", "The ground state's two gaps alone don't show whether spin–orbit coupling has inverted the bands.", "In our tests on five chlorides and bromides, the gap in r²SCAN with a U was up to 1.5 eV too narrow. We have tested no fluoride, whose gap may be several eV too narrow.", "With spin–orbit coupling a gap in r²SCAN+U is usually too narrow, unless the bands are inverted, so it needn't be nearer the real one than the gap without.", "r²SCAN+U can choose the wrong magnetic order, or give one to a crystal that really has none."], "caution": "Some of these results are doubtful; see the notes after them.", "values": {"electron_mass_mₑ": 0.5, "electron_density_of_states_mass_mₑ": 0.71, "effective_density_of_conduction_states_at_300_K_per_cm3": 1.5e+19, "conduction_bottom_at": "X", "distance_to_the_next_conduction_band_of_its_spin_eV": 1.39, "distance_to_the_conduction_bottom_of_the_other_spin_eV": 0.11, "hole_mass_mₑ": "over 50", "hole_density_of_states_mass_mₑ": 38, "effective_density_of_valence_states_at_300_K_per_cm3": 5.8e+21, "valence_top_at": "X", "distance_to_the_next_valence_band_of_its_spin_eV": 0.0, "distance_to_the_valence_top_of_the_other_spin_eV": "over 3"}, "structure": {"cell": {"a": 8.594}, "sites": [["Tl", "8c", 0.25, 0.25, 0.25], ["Cd", "4a", 0, 0, 0], ["V", "4b", 0.5, 0.5, 0.5], ["F", "24e", 0.2576, 0, 0]], "relaxed_in": "r²SCAN+U (U = 1 eV on V)", "starting_structure": "a calculated one from the Alexandria database"}, "ground_state": {"method": "r²SCAN+U", "program": "dft", "energy_above_hull_meV_per_atom": 30, "magnetic_order": "ferromagnetic", "kind_of_order_is_decided_in_this_method": false}, "notes_on_the_results": {"notes": ["Holes, whose edge lies at X: 68 mₑ in all directions. Their density-of-states mass, that of one band with both spins which would hold as many carriers as all their valleys do, is 37.6 mₑ. Two bands of one spin meet at the edge, to within 5 meV. The other spin's edge lies about 3.76 eV lower.", "The gap of these bands, 0.65 eV, is well under HSE06's, 1.53, but HSE06 can overstate the gaps of such compounds, so either may be the nearer.", "The remaining notes are on the crystal's structure and ground state.", "The magnetic order is undecided, since the lowest states are too close to rank with confidence.", "The gap depends on the order: in r²SCAN+U and on the same k-points, another state, with opposed spins and no net moment, has a gap that is 0.07 eV wider."], "on_the_method": {"known_error": "We have no test on magnets or on bands as narrow as its holes', whose masses depend strongly on the functional and the U, and whose real carriers often hop as small polarons."}}, "run_times": {"this_property": ["r²SCAN+U single point with band energies, 2 runs (10 atoms, 6×6×6 k-mesh, spin-polarised): 14 s (bands at 1 k-point) and 17 s (bands at 20 k-points) on 4 vCPUs (Intel Xeon).", "r²SCAN+U single point with band energies, 5 runs (10 atoms, 6×6×6 k-mesh, spin-polarised): from 12 s (bands at 60 k-points) to 31 s (bands at 320 k-points) on 16 vCPUs (Intel Xeon), summing to 87 s.", "BoltzTraP2, band interpolation and Boltzmann transport (10 atoms, 5 bands, 194 irreducible k-points): 8 s on 4 vCPUs (AMD EPYC).", "Together these used 26 vCPU-minutes."]}}